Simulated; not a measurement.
{"material": "amorphous Y₀.₆P₀.₄O₁.₉ on 4H-SiC", "family": "amorphous insulators on GaN and silicon carbide", "design": {"channel": "4H-SiC", "host": "Y", "guest": "P", "share": 0.4, "nitrogen": 0}, "what": "one cell of amorphous Y₀.₆P₀.₄O₁.₉", "formula": "Y22O68P14", "method": "Quenched from the melt with the learned potential PET-MAD, which also gave the vibrations, and relaxed with its cell in r²SCAN (our DFT code). The gap with vibrations is from one snapshot, so its difference from the gap at rest is noisy. A gap is at Γ. It passes over one filled level for every 20 anions, and up to as many empty ones that are spread over fewer than ten atoms. The optical permittivity is from r²SCAN in VASP.", "check_against_measurements": {"summary": "Barriers for holes were compared with 18 photoemission values from three groups, mostly of simple oxides on GaN. A change of insulator within one group's values was 0.63 eV off, against 1.03 eV for predicting no change, but among the metal oxides alone it was hardly better than predicting no change. Barriers for electrons failed the same check (1.6 eV off, no better than no change), and oxynitrides, the interface's own dipole and the other properties are unchecked.", "properties": {"barrier for holes": {"bar": "missed, with an error in a change of 0.63 eV, where 0.5 was allowed and predicting no change gives 1.03", "least_change_taken_as_resolved": "0.65 eV"}}, "failed": {"barrier for electrons": "an error in a change of 1.63 eV, against a bar of 0.50 and 1.60 for predicting no change"}}, "known_limit": "Against 12 measured cases on GaN and SiC, ten of this method's conduction edges were within about 0.8 eV, as often high as low. MgO's was about 3 eV too low, and that of an oxide of Al and Ti 1.5 eV too high. So a change in the barrier for electrons between insulators was no better than predicting none.", "caveats": ["By our own rule, a cell is partly crystallised if its cations' strongest Bragg peak is over half a perfect crystal's. Glassy ones have 0.15 to 0.4 of it, and some lie between.", "The hybrid's gaps of these glasses can miss those of real films by about 2 eV either way. Silica's is 9.9 eV against a measured 8.9 (Afanas'ev and Stesmans, 2000), and MgO's barriers on GaN are 2.3 eV for holes and 0.1 for electrons, against a measured 1.2 and 2.8 (Supardan and colleagues, 2019)."], "quench_ps": 14.1, "partly_crystallised": false, "density_g_cm3": 3.748, "optical_permittivity_zz": 2.918, "gap_ev": {"r2scan": 4.622, "hse06": 5.67, "dielectric_dependent_pbe0": 7.28, "dielectric_dependent_pbe0_with_vibrations": 7.025}, "cations": {"P": {"anions_around": 4.0, "median_bond_angstrom": 1.538}, "Y": {"anions_around": 6.455, "median_bond_angstrom": 2.318}}, "largest_force_left_ev_angstrom": 0.051, "structure_from_learned_potential": {"lattice_angstrom": [[11.58, 0.0, 0.0], [0.0, 11.58, 0.0], [0.0, 0.0, 11.58]], "sites_fractional": [["O", 0.5937, 0.584, 0.9565], ["O", 0.9787, 0.6647, 0.1657], ["Y", 0.2982, 0.4152, 0.4896], ["O", 0.6694, 0.744, 0.7384], ["P", 0.1486, 0.6874, 0.5011], ["Y", 0.0281, 0.7707, 0.7657], ["O", 0.2007, 0.1513, 0.873], ["O", 0.5013, 0.6474, 0.5858], ["Y", 0.4813, 0.8844, 0.0052], ["O", 0.4096, 0.2475, 0.9935], ["O", 0.5101, 0.443, 0.5071], ["O", 0.2199, 0.5444, 0.1539], ["Y", 0.3045, 0.3794, 0.1312], ["O", 0.6908, 0.3967, 0.2835], ["O", 0.7891, 0.0817, 0.1224], ["Y", 0.049, 0.3388, 0.0195], ["P", 0.0439, 0.3023, 0.6164], ["O", 0.6834, 0.2169, 0.8861], ["Y", 0.1051, 0.2227, 0.3105], ["O", 0.716, 0.1632, 0.3253], ["Y", 0.9071, 0.7549, 0.3332], ["O", 0.7431, 0.687, 0.2421], ["P", 0.4302, 0.1413, 0.0629], ["P", 0.2208, 0.0407, 0.8022], ["O", 0.7728, 0.4027, 0.8447], ["Y", 0.084, 0.5183, 0.2772], ["O", 0.9538, 0.1211, 0.2513], ["O", 0.3502, 0.0418, 0.0287], ["O", 0.4113, 0.2745, 0.3921], ["O", 0.2508, 0.7523, 0.5568], ["O", 0.0601, 0.6615, 0.5961], ["Y", 0.2407, 0.9179, 0.4192], ["O", 0.1318, 0.2986, 0.5145], ["P", 0.3149, 0.8439, 0.1925], ["O", 0.9887, 0.3588, 0.2101], ["O", 0.3054, 0.4784, 0.6661], ["Y", 0.3404, 0.6586, 0.7159], ["P", 0.4789, 0.517, 0.9522], ["O", 0.3453, 0.0079, 0.7839], ["O", 0.4658, 0.7898, 0.8085], ["O", 0.2161, 0.4117, 0.9637], ["P", 0.0547, 0.0492, 0.6061], ["P", 0.5846, 0.8406, 0.7737], ["O", 0.9901, 0.1696, 0.6215], ["Y", 0.6587, 0.523, 0.152], ["O", 0.5373, 0.6667, 0.2105], ["O", 0.1739, 0.0669, 0.6736], ["P", 0.6295, 0.7572, 0.2311], ["O", 0.578, 0.9122, 0.6597], ["O", 0.4975, 0.0893, 0.35], ["O", 0.3075, 0.7858, 0.0704], ["O", 0.0948, 0.7702, 0.4109], ["Y", 0.7459, 0.5916, 0.8349], ["Y", 0.6105, 0.2789, 0.42], ["O", 0.6842, 0.5802, 0.5037], ["O", 0.1903, 0.5734, 0.4443], ["O", 0.8287, 0.7592, 0.5012], ["O", 0.9806, 0.9769, 0.0921], ["O", 0.8179, 0.6172, 0.0192], ["Y", 0.2009, 0.6247, 0.9892], ["O", 0.3796, 0.5978, 0.9166], ["O", 0.8909, 0.6443, 0.7407], ["O", 0.1038, 0.3233, 0.7301], ["Y", 0.1543, 0.0353, 0.0471], ["P", 0.3917, 0.1609, 0.3262], ["O", 0.9435, 0.3808, 0.5891], ["O", 0.4781, 0.4203, 0.8627], ["O", 0.3689, 0.9806, 0.5193], ["O", 0.2716, 0.1132, 0.3432], ["O", 0.9925, 0.9497, 0.6604], ["Y", 0.4635, 0.0708, 0.6356], ["O", 0.4312, 0.9089, 0.1904], ["P", 0.895, 0.0238, 0.1792], ["P", 0.9471, 0.6392, 0.0389], ["O", 0.8458, 0.9307, 0.2609], ["P", 0.5765, 0.5386, 0.5703], ["O", 0.4682, 0.4712, 0.0777], ["Y", 0.5899, 0.3063, 0.7431], ["O", 0.1482, 0.9466, 0.8612], ["O", 0.0868, 0.0369, 0.4799], ["O", 0.5481, 0.086, 0.0783], ["Y", 0.6432, 0.0138, 0.241], ["O", 0.6246, 0.4931, 0.6866], ["O", 0.2172, 0.3728, 0.3104], ["Y", 0.8859, 0.5736, 0.5587], ["O", 0.6186, 0.8336, 0.3423], ["O", 0.3977, 0.198, 0.1917], ["O", 0.6222, 0.9126, 0.8764], ["O", 0.1868, 0.6917, 0.8096], ["O", 0.611, 0.203, 0.5885], ["O", 0.7179, 0.3598, 0.0517], ["O", 0.8846, 0.2602, 0.972], ["P", 0.7645, 0.3064, 0.9366], ["O", 0.1566, 0.2127, 0.1194], ["O", 0.0151, 0.5277, 0.0065], ["Y", 0.6539, 0.7779, 0.5289], ["O", 0.0004, 0.7329, 0.9613], ["O", 0.2126, 0.9326, 0.2014], ["O", 0.3069, 0.7722, 0.3006], ["Y", 0.2907, 0.3372, 0.8036], ["O", 0.9451, 0.5791, 0.3871], ["O", 0.4165, 0.2381, 0.7136], ["Y", 0.8107, 0.2692, 0.204], ["O", 0.6367, 0.8435, 0.1284]]}, "structure_after_r2scan": {"lattice_angstrom": [[11.775, -0.137, -0.37], [-0.137, 11.457, -0.006], [-0.37, -0.006, 11.434]], "sites_fractional": [["O", 0.5998, 0.5783, 0.9661], ["O", 0.9894, 0.6774, 0.1675], ["Y", 0.304, 0.4076, 0.4962], ["O", 0.6812, 0.7629, 0.7528], ["P", 0.1478, 0.6837, 0.5025], ["Y", 0.0332, 0.767, 0.7595], ["O", 0.2014, 0.1471, 0.8663], ["O", 0.5031, 0.6535, 0.5807], ["Y", 0.468, 0.8939, 0.9953], ["O", 0.3964, 0.2517, 0.9923], ["O", 0.5079, 0.4428, 0.5076], ["O", 0.2168, 0.5442, 0.1547], ["Y", 0.3024, 0.3839, 0.1349], ["O", 0.6896, 0.3908, 0.3002], ["O", 0.783, 0.0935, 0.1267], ["Y", 0.043, 0.3431, 0.0231], ["P", 0.0449, 0.296, 0.6051], ["O", 0.6706, 0.2222, 0.9016], ["Y", 0.113, 0.2197, 0.3085], ["O", 0.7207, 0.1568, 0.3417], ["Y", 0.9057, 0.7535, 0.33], ["O", 0.7403, 0.6882, 0.2322], ["P", 0.4198, 0.1462, 0.0651], ["P", 0.2224, 0.0346, 0.8006], ["O", 0.7615, 0.4069, 0.8531], ["Y", 0.087, 0.5233, 0.2782], ["O", 0.9521, 0.1223, 0.2603], ["O", 0.3377, 0.0446, 0.0335], ["O", 0.4113, 0.2639, 0.4043], ["O", 0.2489, 0.7547, 0.5606], ["O", 0.0593, 0.6583, 0.5918], ["Y", 0.2434, 0.9114, 0.4116], ["O", 0.1312, 0.2953, 0.5074], ["P", 0.3161, 0.8392, 0.1869], ["O", 0.9942, 0.3575, 0.2141], ["O", 0.3093, 0.4771, 0.6709], ["Y", 0.344, 0.6576, 0.718], ["P", 0.4814, 0.5182, 0.9586], ["O", 0.3453, 0.999, 0.7954], ["O", 0.4767, 0.7849, 0.8077], ["O", 0.209, 0.4135, 0.9621], ["P", 0.0623, 0.0406, 0.5915], ["P", 0.5871, 0.8502, 0.7745], ["O", 0.9972, 0.1588, 0.6077], ["Y", 0.6531, 0.5153, 0.1659], ["O", 0.5363, 0.6612, 0.2196], ["O", 0.1815, 0.058, 0.6658], ["P", 0.6272, 0.7563, 0.2271], ["O", 0.574, 0.9105, 0.6529], ["O", 0.5024, 0.0891, 0.3461], ["O", 0.3084, 0.7818, 0.0627], ["O", 0.0963, 0.7619, 0.4035], ["Y", 0.7482, 0.5992, 0.8369], ["Y", 0.6108, 0.2671, 0.4302], ["O", 0.6819, 0.5807, 0.5118], ["O", 0.1899, 0.5684, 0.4521], ["O", 0.8314, 0.7548, 0.4979], ["O", 0.9694, 0.9921, 0.0871], ["O", 0.8317, 0.6499, 0.0077], ["Y", 0.2023, 0.6206, 0.9829], ["O", 0.3853, 0.6019, 0.924], ["O", 0.8908, 0.6381, 0.7371], ["O", 0.1043, 0.3217, 0.7226], ["Y", 0.1445, 0.0319, 0.0419], ["P", 0.3935, 0.1553, 0.3272], ["O", 0.9429, 0.369, 0.5719], ["O", 0.4721, 0.4214, 0.8672], ["O", 0.37, 0.9878, 0.5145], ["O", 0.2751, 0.1034, 0.3301], ["O", 0.001, 0.9385, 0.6414], ["Y", 0.4604, 0.071, 0.6458], ["O", 0.4289, 0.9094, 0.1891], ["P", 0.8896, 0.0301, 0.178], ["P", 0.9591, 0.653, 0.0371], ["O", 0.844, 0.9291, 0.2514], ["P", 0.5733, 0.5428, 0.5725], ["O", 0.4701, 0.4682, 0.0842], ["Y", 0.5809, 0.3135, 0.7523], ["O", 0.1465, 0.9408, 0.8546], ["O", 0.0941, 0.032, 0.4657], ["O", 0.5367, 0.0925, 0.0782], ["Y", 0.6427, 0.0151, 0.2384], ["O", 0.6164, 0.5013, 0.6954], ["O", 0.2246, 0.3734, 0.3121], ["Y", 0.885, 0.5675, 0.5523], ["O", 0.629, 0.8355, 0.3393], ["O", 0.3977, 0.2044, 0.1941], ["O", 0.6086, 0.9385, 0.8728], ["O", 0.1921, 0.6885, 0.8025], ["O", 0.605, 0.2018, 0.6035], ["O", 0.7356, 0.3638, 0.0667], ["O", 0.8824, 0.2599, 0.9652], ["P", 0.7627, 0.3087, 0.9458], ["O", 0.1509, 0.2105, 0.1159], ["O", 0.0096, 0.5323, 0.0097], ["Y", 0.6625, 0.7809, 0.5306], ["O", 0.0267, 0.7388, 0.9617], ["O", 0.2109, 0.9215, 0.1909], ["O", 0.3108, 0.7669, 0.2966], ["Y", 0.2878, 0.3333, 0.8089], ["O", 0.9402, 0.5732, 0.379], ["O", 0.4072, 0.2402, 0.711], ["Y", 0.8155, 0.2722, 0.2289], ["O", 0.6224, 0.8411, 0.1216]]}, "run_times": ["r²SCAN and HSE06 on the channel's crystal in our DFT code (8 atoms): 8 s on 16 vCPUs (Intel Xeon).", "melt, quench and vibrations of the glass with PET-MAD, 6 runs (104 atoms): 1,890 to 2,633 s each on 4 vCPUs (AMD EPYC).", "r²SCAN relaxation of the glass in our DFT code, 6 runs (104 atoms): 141 to 347 s each on 16 vCPUs (AMD EPYC, Intel Xeon).", "levels of the glass in our DFT code, once with HSE06 and twice with dielectric-dependent PBE0, 6 runs (104 atoms): 183 to 404 s each on 16 vCPUs (AMD EPYC, Intel Xeon).", "melt and quench of the insulator on the channel with PET-MAD, 10 runs (273 atoms): 1,153 to 1,416 s each on 16 vCPUs (AMD EPYC).", "r²SCAN relaxation of the stack in our DFT code, 10 runs (369 atoms): 202 to 461 s each on 16 vCPUs (AMD EPYC, Intel Xeon)."]}